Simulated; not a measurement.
{"formula": "Cs2CdZnP2", "space_group": "Ibam", "property": "effective masses", "method": {"name": "r²SCAN+rVV10 without spin–orbit coupling or phonons, as the bare bands' conductivity masses, averaged over each edge's carriers at 300 K", "program": "The DFT code and BoltzTraP2 26.3.1"}, "notes": ["The layers lie in the ac plane.", "A carrier's mass is the harmonic mean over directions.", "The distance to the next band is the least at one k-point, among the states within 0.1 eV of the edge.", "Coordinates of k are in the reciprocal axes of the conventional cell."], "caution": "Some of these results are doubtful; see the notes after them.", "values": {"electron_mass_mₑ": 0.28, "electron_masses_by_direction_mₑ": {"along c": 0.2, "along a": 0.2, "along b": 1.4}, "electron_mass_within_layers_mₑ": 0.2, "electron_density_of_states_mass_mₑ": 0.37, "effective_density_of_conduction_states_at_300_K_per_cm3": 5.6e+18, "conduction_bottom_at": "Γ", "distance_to_the_next_conduction_band_eV": 1.03, "hole_mass_mₑ": 0.68, "hole_masses_by_direction_mₑ": {"along a": 0.44, "along c": 0.48, "along b": 18}, "hole_mass_within_layers_mₑ": 0.46, "hole_density_of_states_mass_mₑ": 1.6, "effective_density_of_valence_states_at_300_K_per_cm3": 5.1e+19, "valence_top_at": "zone-boundary point k = (0, 1, 0)", "distance_to_the_next_valence_band_eV": 0.0}, "structure": {"cell": {"a": 6.212, "b": 17.094, "c": 6.189}, "sites": [["Cs", "8j", 0.2424, 0.1761, 0], ["Cd", "4a", 0, 0, 0.25], ["Zn", "4b", 0.5, 0, 0.25], ["P", "8j", 0.2275, 0.4167, 0]], "relaxed_in": "r²SCAN+rVV10", "starting_structure": "a calculated one from the Alexandria database"}, "ground_state": {"method": "r²SCAN+rVV10", "program": "dft", "energy_above_hull_meV_per_atom": 23, "magnetic_order": "none"}, "notes_on_the_results": {"notes": ["The gap of these bands, 0.48 eV, is well under HSE06's with spin–orbit coupling, 0.92, so a light band's mass is probably too light.", "The remaining notes are on the crystal's structure and ground state.", "In r²SCAN+rVV10, a gap as narrow as this crystal's is often half the real one, or less."], "on_the_method": {"known_error": "These bands' gap is far from HSE06's, which our tests don't cover, and a light band's mass can then be off by a factor of two or more."}}, "run_times": {"this_property": ["r²SCAN+rVV10 single point with band energies, 6 runs (12 atoms, 64 k-points): from 10 s (bands at 40 k-points) to 34 s (bands at 320 k-points) on 16 vCPUs (Intel Xeon), summing to 2.3 min.", "BoltzTraP2, band interpolation and Boltzmann transport (12 atoms, 3 bands, 657 irreducible k-points): 15 s on 4 vCPUs (AMD EPYC).", "Together these used 37 vCPU-minutes."]}}